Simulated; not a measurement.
{"formula": "Tl2ZnV3F12", "space_group": "C2/m", "property": "plasma frequency and Fermi velocity", "method": {"name": "r²SCAN+U (U = 1 eV on V)", "program": "The DFT code and BoltzTraP2 26.3.1", "known_error": "In our tests on 28 metals, its plasma frequencies missed the measured ones by 13% in the median and were mostly too high, most of all in the magnets Fe and FeSn, at 1.7 and 2.6 times the measured."}, "notes": ["BoltzTraP2 interpolated the bands from 13015 irreducible k-points. The sums over the Fermi surface are at 300 K, without spin–orbit coupling. The plasma frequency is Drude's, unscreened. All electrons are taken to have one mean free path λ, which isn't calculated. Correlations that make electrons heavier are left out.", "These figures depend on the U, and this method can leave a real Mott insulator metallic.", "These are the figures of the magnetic order that is given, and can change much with that order.", "The remaining notes are on the crystal's structure and ground state.", "r²SCAN+U can choose the wrong magnetic order, or give one to a crystal that really has none.", "With a U, an order of the d orbitals can distort a crystal far more than it really does."], "caution": "Some of these results are doubtful; see the notes after them.", "values": {"plasma_frequency_eV": 0.69, "rms_fermi_velocity_1e5_m_per_s": 1.53, "resistivity_times_mean_free_path_1e-16_ohm_m2": 166, "lowest_plasma_frequency_eV": 0.04, "highest_plasma_frequency_eV": 1.2, "resistivity_times_mean_free_path_along_best_axis_1e-16_ohm_m2": 55.7, "resistivity_times_mean_free_path_along_worst_axis_1e-16_ohm_m2": null, "spin_polarisation_of_current_percent": 100}, "structure": {"cell": {"a": 12.769, "b": 7.335, "c": 7.408, "beta": 124.96}, "sites": [["Tl", "4i", 0.3469, 0, 0.6723], ["Zn", "2a", 0, 0, 0], ["V", "2c", 0, 0, 0.5], ["V", "4e", 0.25, 0.25, 0], ["F", "4i", 0.0676, 0, 0.3267], ["F", "4i", 0.3183, 0, 0.0581], ["F", "8j", 0.1254, 0.188, 0.6811], ["F", "8j", 0.1275, 0.1986, 0.0802]], "relaxed_in": "r²SCAN+U (U = 1 eV on V)", "starting_structure": "a calculated one from the Alexandria database"}, "ground_state": {"method": "r²SCAN+U", "program": "dft", "energy_above_hull_meV_per_atom": 11, "magnetic_order": "ferromagnetic", "kind_of_order_is_decided_in_this_method": false}, "notes_on_the_results": {"notes": ["The plasma frequency is 1.20 eV along b, 0.07 at 6° from a and 0.04 at 6° from the normal to the ab plane, with a root mean square of 0.69.", "The resistivity times λ is 55.7 × 10⁻¹⁶ Ω m² along b, 11000 at 8° from a and 28000 at 8° from the normal to the ab plane, with a harmonic mean of 166. A product of over 999 isn't given as a value, since it is only rough, and the k-mesh's noise can make it far too low.", "The mean plasma frequency is 0.69 eV for the majority spin and 0.00 eV for the minority spin, which add in squares. In these sums the two spins have 0.12 and 0.00 states per eV and atom. With one relaxation time, the current's spin polarisation is 100%, in favour of the majority spin.", "A plasma frequency under 0.2 eV may be mostly the k-mesh's noise.", "Its free electrons move almost only along one direction. Such a metal often opens a gap by a Peierls distortion, which needs a larger cell or less symmetry than the relaxation allows.", "In this method it has few carriers, whose number rests on a slight overlap of the bands, so these figures are only rough.", "The remaining notes are on the crystal's structure and ground state.", "The crystal's relaxation began in space group R-3m with 18 atoms in the primitive cell, and didn't keep that symmetry.", "The magnetic order is undecided, since an order that lay near or below parallel spins in rougher runs has no final run on this structure.", "The crystal comes out as a metal with its U, which suits insulators: a U favours moments, and an order of charges or orbitals that would open a gap can be missed."]}, "run_times": {"this_property": ["r²SCAN+U single point with band energies, 22 runs (18 atoms, 400 k-points, spin-polarised): from 58 s (bands at 86 k-points) to 4.8 min (bands at 1,446 k-points) on 16 vCPUs (Intel Xeon), summing to 60 min.", "BoltzTraP2, band interpolation and Boltzmann transport, 4 runs (18 atoms, 3 bands): from 3 s (205 irreducible k-points) to 9 s (1,550 irreducible k-points) on 4 vCPUs, summing to 19 s.", "BoltzTraP2, band interpolation and Boltzmann transport, 2 runs (18 atoms, 3 bands): 52 s (4,578 irreducible k-points) and 9.3 min (13,015 irreducible k-points) on 32 vCPUs.", "Together these used 22 vCPU-hours."]}}